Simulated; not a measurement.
{"formula": "Ce4CBr4Cl", "space_group": "C2/m", "property": "band gap", "method": {"name": "HSE06, without phonons or spin–orbit coupling", "program": "dft", "known_error": "In our tests HSE06 left no gap in two magnets that are measured to have one of about 1 eV or more."}, "notes": ["The calculation keeps the crystal's symmetry, so it could miss a gap that needs orbitals or charges to order, or atoms to pair.", "The remaining notes are on the crystal's structure and ground state.", "r²SCAN+U can choose the wrong magnetic order, or give one to a crystal that really has none."], "caution": "Some of these results are doubtful; see the notes after them.", "structure": {"cell": {"a": 18.346, "b": 3.956, "c": 8.228, "beta": 103.62}, "sites": [["Ce", "4i", 0.1426, 0, 0.0805], ["Ce", "4i", 0.4981, 0, 0.2142], ["C", "2a", 0, 0, 0], ["Br", "4i", 0.3274, 0, 0.1791], ["Br", "4i", 0.3357, 0, 0.6392], ["Cl", "2c", 0, 0, 0.5]], "relaxed_in": "r²SCAN+U (U = 1 eV on Ce)", "starting_structure": "a calculated one from the Open Quantum Materials Database"}, "values": {"band_gap_eV": 0.0, "sizes_of_the_largest_moments_within_atomic_spheres_μB": {"Ce": 1.01}}, "ground_state": {"method": "r²SCAN+U", "program": "dft", "energy_above_hull_meV_per_atom": 5, "band_gap_eV": 0.0, "magnetic_order": "ferrimagnetic", "kind_of_order_is_decided_in_this_method": false}, "notes_on_the_results": {"notes": ["Neither spin has a gap at the Fermi level in HSE06.", "HSE06's state is the lower of two that were found with the d or f orbitals filled differently, by 25 meV per atom.", "The remaining notes are on the crystal's structure and ground state.", "The lowest calculated mixture of competing phases rests on the fitted energy of Ce, with which that metal's compounds are usually off by 0.1 eV for each of its atoms, and seldom by over 0.3. Alloys and other metal-rich compounds of Ce are left out in r²SCAN+U, and one of them might lower the mixture.", "The magnetic order is undecided, since the lowest states are too close to rank with confidence.", "The crystal comes out as a metal with its U, which suits insulators: a U favours moments, and an order of charges or orbitals that would open a gap can be missed."]}, "run_times": {"this_property": ["HSE06 single point with band energies (10 atoms, 80 k-points, bands at 7 k-points, spin-polarised): 37 min on 16 vCPUs (AMD EPYC).", "HSE06 single point with band energies (10 atoms, 80 k-points, bands at 7 k-points, spin-polarised): 73 min on 32 vCPUs (AMD EPYC).", "PBEsol+U single point, 2 runs (10 atoms, 10 k-points, spin-polarised): 10 to 54 s each on 4 vCPUs (AMD EPYC).", "PBEsol+U search for the lowest filling of the orbitals (10 atoms, 10 k-points, spin-polarised, light settings): 78 s on 4 vCPUs (AMD EPYC).", "Together these used 49 vCPU-hours."]}}